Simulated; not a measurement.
{"formula": "YNi2Sb", "space_group": "P6_3/mmc", "property": "band gap", "method": {"name": "HSE06, without phonons or spin–orbit coupling", "program": "dft", "known_error": "In our tests HSE06 closed several narrow gaps, of up to 0.3 eV, and an optical one of 0.75 eV. A zero can also be false where the real crystal has a lower symmetry."}, "notes": ["The run keeps the crystal's symmetry, so it could miss a gap that needs orbitals or charges to order."], "caution": "The crystal's structure or ground state is in some doubt; see the notes after the results.", "structure": {"cell": {"a": 4.272, "c": 8.833}, "sites": [["Y", "2c", "1/3", "2/3", 0.25], ["Ni", "4f", "1/3", "2/3", 0.5819], ["Sb", "2a", 0, 0, 0]], "relaxed_in": "r²SCAN", "starting_structure": "a calculated one from the Alexandria database"}, "values": {"band_gap_eV": 0.0, "sizes_of_the_largest_moments_within_atomic_spheres_μB": {"Ni": 0.33}}, "ground_state": {"method": "r²SCAN", "program": "dft", "energy_above_hull_meV_per_atom": 137, "band_gap_eV": 0.0, "band_gap_with_spin_orbit_eV": 0.0, "magnetic_order": "ferromagnetic"}, "notes_on_the_results": {"notes": ["Neither spin has a gap at the Fermi level in HSE06.", "The remaining notes are on the crystal's structure and ground state.", "DFT often gives a metal weak moments that the real one lacks, so this one's may not be real."]}, "run_times": {"this_property": ["HSE06 single point with band energies (8 atoms, 147 k-points, bands at 9 k-points, spin-polarised): 74 s on 16 vCPUs (Intel Xeon)."]}}